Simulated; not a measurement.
{"formula": "Ca2SiO4", "space_group": "I4/mmm", "property": "vacancy", "of": {"defect": "O vacancy", "site": ["O", "4c", 0, 0.5, 0], "charge": 0}, "method": {"name": "r²SCAN supercell, relaxed in a fixed cell", "program": "dft", "known_error": "In 25 pure metals the vacancy's energy was 0.3 eV from the measured one on average and up to 1.1 eV off, and O's in twelve oxides 0.8 eV and up to 1.9; no alloy or metallic compound was checked, and of magnetic compounds only two oxides, whose O vacancies were 0.3 and 0.9 eV too high."}, "notes": ["It is in a supercell of 84 atoms that repeats every 10.1 Å.", "In the compound the chemical potential of O is at most its element's, and wherever it is lower, the vacancy costs less by as much.", "Only the neutral defect was calculated, though in a crystal with a gap a charged one may cost less.", "An element's sites are numbered in the order in which the structure lists them.", "The remaining notes are on the crystal's structure and ground state.", "The gap in r²SCAN is typically 20 to 30% too narrow, by our tests."], "structure": {"cell": {"a": 3.567, "c": 11.637}, "sites": [["Ca", "4e", 0, 0, 0.3538], ["Si", "2a", 0, 0, 0], ["O", "4c", 0, 0.5, 0], ["O", "4e", 0, 0, 0.1553]], "relaxed_in": "r²SCAN", "starting_structure": "a calculated one from the Materials Project"}, "values": {"formation_energy_with_its_atom_put_in_its_element_eV": 6.45, "the_same_with_no_atom_moved_eV": 6.51, "element_as": "O₂ molecules", "change_of_net_moment_muB": 0.0}, "ground_state": {"method": "r²SCAN", "program": "dft", "energy_above_hull_meV_per_atom": 153, "magnetic_order": "none"}, "notes_on_the_results": {"notes": ["Of the sites that DFT relaxed, the cheapest is O1.", "Relaxing moves the nearest atoms: 2 Si by 0.05 Å inwards.", "The crystal's gap in r²SCAN is 4.92 eV, and the vacancy leaves 2.0 electrons in it, about 2.3 eV above the valence band.", "A learned potential (PET-OMat) gave DFT its first guesses, and found no other low minimum by pushing the atoms around this vacancy. Also relaxed: O2, 0.57 eV higher (its largest move is Ca's 0.05 Å and its highest filled level lies about 2.6 eV above the valence band).", "The remaining notes are on the crystal's structure and ground state.", "The crystal lies 153 meV per atom above another structure of this formula, a measured one (COD 9014595) in space group Pnma."]}, "run_times": {"this_property": ["The learned potential PET-OMat, relaxations of a supercell with a vacancy (83 atoms, 2 defect positions): 58 s on 16 vCPUs (AMD EPYC).", "r²SCAN relaxation in a fixed cell, 3 runs (8 k-points): from 17 s (84 atoms, 5 steps) to 23 s (83 atoms, 6 steps) on 16 vCPUs (AMD EPYC), summing to 62 s.", "r²SCAN single point, 6 runs (83 atoms): from 15 s (8 k-points) to 37 s (8 k-points, spin-polarised) on 16 vCPUs (AMD EPYC), summing to 2.8 min.", "r²SCAN single point, 3 runs: from 5 s (7 atoms, 96 k-points) to 36 s (83 atoms, 8 k-points) on 4 vCPUs (AMD EPYC), summing to 47 s.", "Together these used 79 vCPU-minutes.", "Its runs, timed or not, include those on the perfect crystal, but not any shared ones behind its element's energy."]}}